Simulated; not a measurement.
{"formula": "Ni5Zn2As", "space_group": "I4/mmm", "property": "electric field gradients and quadrupole couplings", "method": {"name": "r²SCAN", "program": "dft", "known_error": "In our tests on 74 crystals, 83 quadrupole couplings of various elements lay typically 10% from the measured ones, and within 25% four times in five, though small ones can be far off."}, "caution": "Some of these results are doubtful; see the notes after them.", "values": {"sites": null}, "structure": {"cell": {"a": 3.629, "c": 13.839}, "sites": [["Ni", "2a", 0, 0, 0], ["Ni", "8g", 0, 0.5, 0.1226], ["Zn", "4e", 0, 0, 0.2463], ["As", "2b", 0, 0, 0.5]], "relaxed_in": "r²SCAN", "starting_structure": "a calculated one from the Alexandria database"}, "ground_state": {"method": "r²SCAN", "program": "dft", "energy_above_hull_meV_per_atom": 53, "magnetic_order": "none"}, "notes_on_the_results": {"notes": ["The gradients are for atoms at rest. Vzz is the tensor's principal value of largest size, in 10²¹ V/m², and η its asymmetry. C_Q is the size of eQVzz/h, for ⁷⁵As, which has spin 3/2 and Q = +311 mb (Stone, IAEA, INDC(NDS)-0833, 2021). A site's number counts its element's sites in the structure's order. None is given as a value, since a gradient at As didn't settle.", "The gradient at As didn't settle, since its Vzz of about +0.14 changes by 0.08 on a coarser mesh of k-points.", "Vzz at other sites: Ni1 −6.58, Ni2 −4.41, Zn −2.46.", "At another element's site that isn't called unsure, a coarser mesh of k-points may change the gradient by up to a quarter, or by 0.04 × 10²¹ V/m² where it is small."]}, "run_times": {"this_property": ["r²SCAN single point with electric field gradients (8 atoms, 4,096 k-points): 22 s on 16 vCPUs (AMD EPYC).", "r²SCAN single point with electric field gradients (8 atoms, 1,944 k-points): 33 s on 4 vCPUs (AMD EPYC).", "Together these used 8.1 vCPU-minutes."]}}